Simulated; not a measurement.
{"formula": "Zr5MoN6", "space_group": "C2/m", "property": "band gap", "method": {"name": "HSE06, without phonons or spin–orbit coupling", "program": "dft", "known_error": "In our tests HSE06 closed several narrow gaps, of up to 0.3 eV, and an optical one of 0.75 eV. A zero can also be false where the real crystal has a lower symmetry."}, "notes": ["The calculation keeps the crystal's symmetry, so it could miss a gap that needs orbitals or charges to order, or atoms to pair."], "values": {"band_gap_eV": 0.0}, "structure": {"cell": {"a": 5.568, "b": 9.664, "c": 5.543, "beta": 109.32}, "sites": [["Zr", "2a", 0, 0, 0], ["Zr", "4g", 0, 0.3408, 0], ["Zr", "4h", 0, 0.1658, 0.5], ["Mo", "2d", 0, 0.5, 0.5], ["N", "4i", 0.2447, 0, 0.7475], ["N", "8j", 0.2466, 0.1701, 0.2469]], "relaxed_in": "r²SCAN", "starting_structure": "a calculated one from the Alexandria database"}, "ground_state": {"method": "r²SCAN", "program": "dft", "energy_above_hull_meV_per_atom": 65, "band_gap_eV": 0.0, "magnetic_order": "none"}, "run_times": {"this_property": ["HSE06 single point with band energies (12 atoms, 5×5×5 k-mesh, bands at 11 k-points): 5.0 min on 16 vCPUs (AMD EPYC).", "HSE06 single point (12 atoms, 5×5×5 k-mesh): 55 s on 16 vCPUs (AMD EPYC).", "Together these used 95 vCPU-minutes."]}}